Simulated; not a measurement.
{"formula": "BaSr5Te6", "space_group": "C2/m", "property": "band gap under pressure", "method": {"name": "r²SCAN+rVV10, from cells of slightly less and more volume with the shape and atoms relaxed, at 0 K", "program": "dft", "known_error": "In our tests of r²SCAN on nine mostly stiff crystals without moments, the gap's dE/d ln V was on average 1.0 eV from the measured one and its dE/dP 7 meV per GPa, though a soft crystal's error per GPa can be many times that."}, "notes": ["The slopes leave out spin–orbit coupling, which can change them.", "The remaining notes are on the crystal's structure and ground state.", "The gap in r²SCAN+rVV10 is typically 20 to 30% too narrow, by our tests.", "With spin–orbit coupling a gap in r²SCAN+rVV10 is usually too narrow, so it needn't be nearer the real one than the gap without."], "values": {"gap_slope_with_pressure_meV_per_GPa": -68.1, "gap_slope_with_log_volume_eV": 2.44, "least_direct_gap_slope_with_log_volume_eV": 1.59, "hydrostatic_bulk_modulus_GPa": 35.8}, "structure": {"cell": {"a": 8.24, "b": 14.271, "c": 8.238, "beta": 109.49}, "sites": [["Ba", "2a", 0, 0, 0], ["Sr", "2d", 0, 0.5, 0.5], ["Sr", "4g", 0, 0.3328, 0], ["Sr", "4h", 0, 0.1651, 0.5], ["Te", "4i", 0.2562, 0, 0.746], ["Te", "8j", 0.2446, 0.3296, 0.7455]], "relaxed_in": "r²SCAN+rVV10", "starting_structure": "a calculated one from the Alexandria database"}, "ground_state": {"method": "r²SCAN+rVV10", "program": "dft", "energy_above_hull_meV_per_atom": 7, "band_gap_eV": 2.04, "band_gap_with_spin_orbit_eV": 1.77, "magnetic_order": "none"}, "notes_on_the_results": {"notes": ["With 2% less and more volume (steps of 0.02 in ln V), and the shape and atoms relaxed, the pressure changes by +0.75 and −0.69 GPa, which is a bulk modulus of 35.8 GPa. Each 1% of volume changes a by 0.33%, b by 0.34% and c by 0.33%, and the angles too.", "The r²SCAN+rVV10 gap changes by −50 meV when squeezed and by +48 meV when stretched, so dE/d ln V is 2.44 eV and dE/dP is −68.1 meV per GPa.", "The least direct gap changes by −33 meV when squeezed and by +31 meV when stretched, so its dE/d ln V is 1.59 eV and its dE/dP is −44.5 meV per GPa."]}, "run_times": {"this_property": ["r²SCAN+rVV10 relaxation in a fixed cell, 7 runs (12 atoms, 100 k-points): from 11 s (1 step) to 24 s (3 steps) on 16 vCPUs (AMD EPYC), summing to 1.9 min.", "r²SCAN+rVV10 single point with band energies, 3 runs (12 atoms, 3×3×3 k-mesh, bands at 32 k-points): 10 to 12 s each on 16 vCPUs (AMD EPYC), summing to 33 s.", "Together these used 39 vCPU-minutes."]}}